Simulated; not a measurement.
{"formula": "Ba2AuPaS5", "space_group": "Cmc2_1", "property": "orbital make-up of the electronic states", "method": {"name": "r²SCAN+rVV10, with Löwdin's projections of the states", "program": "our DFT code", "known_error": "In our tests on 61 crystals, our DFT code and VASP agreed within 0.05 eV on a centre and 1 point on a share nine times in ten, but another choice of orbitals often changes a share by 10 to 60% of itself, and typically moves a centre by 0.1 eV, or by 0.3 for an early metal's d and 0.7 for a metal's p."}, "notes": ["Our DFT code projects the states on free atoms' orbitals, made orthogonal by Löwdin's method, and our own script averages over energy, so counts and shares are approximate.", "A shell's centre is the mean energy of the middle 80% of its filled states, over all its element's atoms, and its marks are the means around their 10% and 90% points. Its count includes its share of the bonds, so a formally empty shell has one too.", "Energies are from the valence-band top, and states are counted down to −12 eV, or −17 for Ba 5p, Pa 6d and S 3p. A shell may have gaps between its marks, so its centre is a mean and needn't be a level. Weight in a distant band can pull a mark far out, and the centre too.", "In reality the 5f states of Pa are much changed by spin–orbit coupling and by correlation, which are left out, so their figures are only a rough guide.", "The shares of the highest filled and the lowest empty state are means over any states that are degenerate with them. Those within 0.3 eV can differ, since a flatter band nearby can outweigh that state.", "The rest of the states lies in shells that aren't named, such as most elements' outer s, or in no orbital, as between the atoms. Most metals' empty p shells aren't projected on, so their neighbours' counts and shares take in part of that weight.", "The empty d shell of Ba is projected on for the shares, and not for the counts.", "The d shells of Ba and Pa are wide enough to take in part of the neighbours' states, so their weight in the filled states can be too high.", "These states are calculated without spin–orbit coupling, which would split Au 5d and Ba 5p, and could mix or swap the make-up of the band edges.", "The remaining notes are on the crystal's structure and ground state.", "Few compounds of Pa have been made, so a missing competing phase is likelier than usual.", "The ground state's two gaps alone don't show whether spin–orbit coupling has inverted the bands.", "With spin–orbit coupling a gap in r²SCAN+rVV10 is usually too narrow, unless the bands are inverted, so it needn't be nearer the real one than the gap without."], "caution": "The crystal's structure or ground state is in some doubt; see the notes after the results.", "values": {"filled_shells": {"Ba 5p": {"electrons_per_atom": 6.0, "centre_eV": -12.81, "lower_mark_eV": -13.7, "upper_mark_eV": -11.6}, "Au 5d": {"electrons_per_atom": 9.6, "centre_eV": -3.67, "lower_mark_eV": -5.1, "upper_mark_eV": -1.2}, "Pa 6d": {"electrons_per_atom": 2.8, "centre_eV": null, "lower_mark_eV": null, "upper_mark_eV": -2.3}, "Pa 5f": {"electrons_per_atom": 1.7, "centre_eV": -2.2, "lower_mark_eV": -3.8, "upper_mark_eV": -0.9}, "S 3p": {"electrons_per_atom": 4.8, "centre_eV": -2.9, "lower_mark_eV": -4.8, "upper_mark_eV": -1.2}}, "shares_within_0.3_eV_of_the_valence_band_top_percent": {"S 3p": 51, "Au 5d": 28, "Pa 5f": 9, "Pa 6d": 4, "Ba 5d": 4, "the rest": 4}, "shares_within_0.3_eV_of_the_conduction_band_bottom_percent": {"Pa 5f": 91, "Pa 6d": 3, "S 3p": 2, "Ba 5d": 2, "Au 5d": 1, "the rest": 2}, "shares_of_the_highest_filled_state_percent": {"S 3p": 51, "Au 5d": 27, "Pa 5f": 13, "Pa 6d": 4, "Ba 5d": 3, "the rest": 2}, "shares_of_the_lowest_empty_state_percent": {"Pa 5f": 95, "Ba 5d": 2, "S 3p": 1, "the rest": 2}}, "structure": {"cell": {"a": 4.146, "b": 17.834, "c": 12.664}, "sites": [["Ba", "4a", 0, 0.1116, 0], ["Ba", "4a", 0, 0.1175, 0.3675], ["Au", "4a", 0, 0.4467, 0.2522], ["Pa", "4a", 0, 0.1973, 0.6762], ["S", "4a", 0, 0.0549, 0.6429], ["S", "4a", 0, 0.2939, 0.0374], ["S", "4a", 0, 0.2988, 0.317], ["S", "4a", 0, 0.343, 0.6809], ["S", "4a", 0, 0.4982, 0.926]], "relaxed_in": "r²SCAN+rVV10", "starting_structure": "a calculated one from the Alexandria database"}, "ground_state": {"method": "r²SCAN+rVV10", "program": "our DFT code", "energy_above_hull_meV_per_atom": 39, "magnetic_order": "none"}, "notes_on_the_results": {"notes": ["Part of Pa 6d lies far down, among the s bands, which pull its lower mark down to −13.2 eV, and can pull its centre too, which comes out at −5.36 eV, so neither is given as a value.", "The highest energy at which Ba 5p holds most of the states is −12.41 eV, and the next band begins 0.05 eV above that.", "The remaining notes are on the crystal's structure and ground state.", "At its size, the gap in r²SCAN+rVV10 is typically 20 to 40% too narrow, by our tests, and can be under half the real one."]}, "run_times": {"this_property": ["Our DFT code, r²SCAN+rVV10 single point with density of states, 2 runs (18 atoms, 147 k-points, 980-point k-mesh for the density of states): 3.6 to 4.6 min each on 16 vCPUs (Intel Xeon).", "Of these, the runs added for the analysis of the shells (methods run: r²SCAN+rVV10) used 74 vCPU-minutes.", "Of these, the runs added for the analysis of the band edges (methods run: r²SCAN+rVV10) used 58 vCPU-minutes.", "A calculation may also rest on runs that weren't added for it."]}}